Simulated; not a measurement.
{"material": "amorphous Si₇₉Al₁₆B₅ oxide", "family": "silicate glasses and oxynitrides", "design": {"base": "Si", "second": "Al", "second_percent": 16, "third": "B", "third_percent": 5, "fourth": null, "fourth_percent": 0, "nitrogen": 0}, "nominal_atomic_percent": {"Al": 5.53, "B": 1.73, "O": 65.46, "Si": 27.29}, "method": "One cell of this glass, which learned potentials quenched from the melt and DFT then relaxed. One cell's values scatter about the glass's. Springs kept the hot anions from pairing. So fast a quench leaves more disorder than a real glass has, and the composition may really crystallise or unmix. VASP then calculated the cells in r²SCAN+rVV10 at one k-point, without spin. A cell counts as relaxed if no force is over 0.15 eV/Å. A learned potential proposes how the ions follow a strain or a field, and directions in which it slides are pinned. That can leave one cell's modulus a fifth too high. The moduli are Voigt's averages, an upper bound. Neighbours are counted within 1.32 times the cation's usual distance to its three nearest anions, and their means are over the cations. The mean bond length averages each kind of bond's median. The formation energy is from the elements' crystals and molecules, whose runs had their own cutoff and k-meshes, with no correction. The electrons' responses are plain r²SCAN's. The spectrum is of independent electrons on a finer mesh, with the empty bands raised by HSE06's shift. Tauc's line is fitted where α is 30,000 to 200,000 per cm, and no gap is given where it ends well below the cells' lowest transitions. The index is at 633 nm, from ε∞ in a finite field, with that spectrum's dispersion.", "check_against_measurements": {"summary": "Against measurements on dense films and bulk glasses of oxides and oxynitrides, this method's mean error, and its root-mean-square error in a change, were: density 1% low and 5% (45 cases); Young's modulus 18% low and 21% (29 cases); index 1% high and 3% (34 cases); dielectric constant κ 3% low and 37% (76 cases); Tauc gap 13% low and 23% (31 cases, and 1 with no value). Over amorphous materials of all sorts, they were 1% high and 2% for 50 bond lengths, and 1% high and 13% for 53 coordination numbers. No formation energy or thermal conductivity was compared.", "properties": {"density": {"bar": "met", "least_change_taken_as_resolved": "12%"}, "Young's modulus": {"bar": "missed, with an error in a change of 21% (23% among films), against a bar of 11% and 64% for predicting no change", "least_change_taken_as_resolved": "26%"}, "refractive index": {"bar": "missed, with an error in a change of 4.1% among films, against a bar of 3.5% and 19% for predicting no change", "least_change_taken_as_resolved": "7%"}, "dielectric constant κ": {"bar": "missed, with an error in a change of 37% (45% among films), against a bar of 15% and 90% for predicting no change", "least_change_taken_as_resolved": "57%"}, "Tauc gap": {"bar": "missed, with an error in a change of 23%, against a bar of 9% and 39% for predicting no change", "least_change_taken_as_resolved": "26%"}, "mean bond length": {"bar": "missed, with an error in a change of 2.7% among films, against a bar of 2% and 22% for predicting no change", "least_change_taken_as_resolved": "4%"}, "mean coordination number": {"bar": "missed, with an error in a change of 13% (15% among films), against a bar of 10% and 69% for predicting no change", "least_change_taken_as_resolved": "17%"}}}, "atoms_in_the_cell": {"Al": 6, "B": 2, "O": 66, "Si": 27}, "density_g_per_cm3": 2.221, "youngs_modulus_gpa": 62.169, "mean_coordination": 3.943, "mean_bond_length_angstrom": 1.631, "formation_energy_ev_per_atom": -2.956, "static_dielectric_constant": 4.145, "refractive_index": 1.473, "tauc_gap_ev": 7.19, "bulk_modulus_gpa": 42.834, "shear_modulus_gpa": 24.708, "electronic_dielectric_constant": 2.146, "hse06_gap_between_levels_at_gamma_ev": 6.127, "failures": [], "structure_from_the_learned_potential": {"cubic_cell_side_angstrom": 11.458, "positions_angstrom": {"Al": [[8.965, 3.585, 7.633], [9.631, 7.165, 2.308], [3.254, 6.772, 8.562], [2.882, 2.4, 3.252], [7.114, 7.368, 4.102], [4.229, 0.729, 1.76]], "B": [[5.699, 1.423, 3.985], [0.987, 6.028, 9.964]], "O": [[6.694, 8.232, 10.796], [10.917, 4.338, 4.162], [11.001, 6.647, 5.527], [11.077, 0.398, 4.961], [7.578, 1.309, 1.802], [3.046, 4.075, 3.17], [7.26, 10.969, 11.371], [10.105, 0.741, 9.72], [9.5, 2.882, 2.536], [4.305, 7.642, 0.541], [9.006, 7.55, 4.12], [1.665, 5.881, 4.395], [5.592, 8.585, 7.045], [9.655, 0.03, 0.763], [4.62, 1.742, 3.161], [4.102, 10.515, 7.931], [5.726, 0.5, 9.384], [1.656, 10.93, 0.609], [2.189, 8.628, 1.872], [0.462, 5.578, 8.748], [11.325, 6.972, 2.103], [6.175, 0.159, 3.95], [0.397, 2.088, 3.043], [7.982, 10.337, 2.49], [7.192, 3.855, 1.588], [7.484, 3.049, 7.023], [6.169, 2.415, 4.798], [6.731, 6.388, 2.718], [9.182, 7.642, 7.011], [4.068, 5.356, 5.178], [9.209, 5.196, 8.051], [0.254, 4.329, 1.667], [6.683, 6.588, 5.607], [8.876, 8.013, 0.953], [3.767, 6.748, 3.016], [4.919, 3.543, 6.875], [10.204, 2.444, 7.762], [5.668, 1.047, 6.905], [2.786, 5.157, 7.578], [2.267, 6.479, 9.94], [2.32, 1.378, 10.399], [3.682, 10.669, 2.302], [4.87, 6.133, 7.561], [8.516, 10.98, 5.014], [0.192, 5.946, 11.054], [10.469, 9.3, 5.483], [7.459, 5.949, 0.132], [3.441, 1.486, 8.141], [5.154, 1.011, 0.39], [2.178, 6.098, 1.203], [7.126, 6.772, 8.251], [9.017, 7.293, 9.799], [9.09, 5.527, 2.168], [0.805, 0.778, 8.231], [1.532, 3.193, 8.652], [4.838, 10.034, 10.95], [1.117, 10.85, 3.111], [4.438, 8.081, 9.362], [6.721, 9.045, 4.318], [2.96, 8.097, 7.444], [0.626, 4.397, 6.38], [2.65, 1.688, 1.549], [9.989, 11.294, 7.22], [2.218, 1.37, 4.503], [9.068, 2.485, 0.004], [0.153, 1.688, 0.267]], "Si": [[6.118, 2.52, 6.408], [2.166, 10.228, 2.014], [3.139, 5.508, 3.85], [10.97, 3.453, 2.804], [4.182, 4.93, 6.682], [0.823, 0.764, 3.95], [3.128, 7.329, 1.629], [5.112, 8.45, 10.865], [5.767, 11.368, 10.889], [6.171, 7.072, 7.018], [7.56, 5.45, 1.69], [0.574, 5.864, 1.187], [0.325, 5.332, 5.071], [2.011, 1.664, 8.845], [8.068, 7.401, 11.157], [4.248, 8.945, 7.864], [10.632, 0.954, 8.2], [8.117, 11.329, 1.243], [1.245, 4.526, 7.837], [10.002, 10.85, 5.653], [1.642, 1.072, 0.367], [10.122, 1.244, 11.249], [4.74, 0.53, 8.113], [8.314, 2.708, 1.465], [9.886, 7.792, 5.545], [7.341, 10.468, 3.989], [8.739, 6.716, 8.3]]}}, "structure_relaxed_by_dft": {"cubic_cell_side_angstrom": 11.431, "positions_angstrom": {"Al": [[8.964, 3.585, 7.607], [9.612, 7.162, 2.313], [3.249, 6.757, 8.545], [2.865, 2.398, 3.244], [7.087, 7.338, 4.096], [4.23, 0.735, 1.76]], "B": [[5.686, 1.426, 3.974], [0.973, 6.034, 9.945]], "O": [[6.682, 8.223, 10.77], [10.894, 4.328, 4.15], [10.962, 6.627, 5.524], [11.032, 0.409, 4.946], [7.562, 1.293, 1.809], [3.024, 4.073, 3.165], [7.25, 10.947, 11.331], [10.086, 0.72, 9.702], [9.478, 2.869, 2.533], [4.298, 7.625, 0.536], [8.977, 7.539, 4.105], [1.66, 5.89, 4.394], [5.592, 8.563, 7.027], [9.643, 0.02, 0.777], [4.599, 1.75, 3.161], [4.093, 10.496, 7.897], [5.71, 0.516, 9.352], [1.643, 10.895, 0.611], [2.184, 8.6, 1.877], [0.447, 5.571, 8.727], [11.306, 6.954, 2.123], [6.146, 0.154, 3.932], [0.412, 2.084, 3.036], [7.944, 10.287, 2.48], [7.169, 3.842, 1.576], [7.486, 3.051, 7.002], [6.18, 2.418, 4.773], [6.695, 6.365, 2.711], [9.143, 7.649, 6.988], [4.054, 5.341, 5.181], [9.206, 5.196, 8.017], [0.253, 4.313, 1.652], [6.677, 6.549, 5.6], [8.861, 8.002, 0.955], [3.768, 6.74, 3.019], [4.921, 3.526, 6.864], [10.19, 2.438, 7.751], [5.669, 1.039, 6.866], [2.783, 5.128, 7.584], [2.249, 6.493, 9.917], [2.331, 1.353, 10.366], [3.683, 10.644, 2.287], [4.858, 6.118, 7.556], [8.481, 10.941, 4.998], [0.171, 5.95, 11.035], [10.458, 9.283, 5.454], [7.449, 5.938, 0.124], [3.431, 1.494, 8.093], [5.154, 1.028, 0.393], [2.179, 6.074, 1.199], [7.111, 6.745, 8.244], [9.008, 7.293, 9.774], [9.064, 5.525, 2.169], [0.807, 0.758, 8.201], [1.507, 3.181, 8.658], [4.821, 10.025, 10.924], [1.122, 10.818, 3.121], [4.43, 8.072, 9.334], [6.675, 9.009, 4.309], [2.953, 8.067, 7.411], [0.632, 4.378, 6.365], [2.644, 1.677, 1.546], [9.951, 11.257, 7.205], [2.216, 1.374, 4.512], [9.042, 2.471, 0.003], [0.157, 1.687, 0.265]], "Si": [[6.124, 2.516, 6.383], [2.164, 10.2, 2.016], [3.133, 5.502, 3.851], [10.948, 3.441, 2.795], [4.174, 4.908, 6.685], [0.824, 0.761, 3.955], [3.127, 7.307, 1.627], [5.099, 8.441, 10.832], [5.755, 11.357, 10.855], [6.161, 7.046, 7.007], [7.534, 5.436, 1.683], [0.571, 5.852, 1.189], [0.325, 5.321, 5.064], [2.007, 1.654, 8.818], [8.055, 7.394, 11.127], [4.235, 8.927, 7.828], [10.609, 0.939, 8.182], [8.098, 11.287, 1.241], [1.235, 4.509, 7.831], [9.969, 10.825, 5.638], [1.642, 1.063, 0.359], [10.102, 1.233, 11.226], [4.731, 0.537, 8.073], [8.289, 2.694, 1.463], [9.86, 7.782, 5.527], [7.301, 10.432, 3.979], [8.726, 6.712, 8.279]]}}, "run_times": ["melt and quench on the learned potential PET-MAD-S 1.6 (with VASP's single points, to correct its pressure), 6 runs (99 to 101 atoms): 4,216 to 5,061 s each on 4 vCPUs (AMD EPYC, Intel Xeon).", "r²SCAN+rVV10 relaxation in VASP, 6 runs (99 to 101 atoms): 217 to 698 s each on 16 vCPUs (AMD EPYC, Intel Xeon).", "r²SCAN response to a field in VASP, 4 runs (99 to 101 atoms): 710 to 1,793 s each on 16 vCPUs (AMD EPYC, Intel Xeon).", "r²SCAN response to a field in VASP (again, by damped steps, as the Born charges had missed their sum rule), 3 runs (99 to 101 atoms): 1,418 to 2,571 s each on 16 vCPUs (AMD EPYC, Intel Xeon).", "r²SCAN+rVV10 force constants in VASP, 4 runs (99 to 101 atoms): 235 to 645 s each on 16 vCPUs (AMD EPYC, Intel Xeon).", "r²SCAN+rVV10 elastic constants in VASP, 6 runs (99 to 101 atoms): 856 to 1,296 s each on 16 vCPUs (AMD EPYC, Intel Xeon).", "HSE06 levels in VASP, 4 runs (99 to 101 atoms): 149 to 161 s each on 16 vCPUs (AMD EPYC).", "r²SCAN optical spectrum in VASP, 4 runs (99 to 101 atoms): 301 to 607 s each on 16 vCPUs (AMD EPYC, Intel Xeon)."]}